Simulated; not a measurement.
{"formula": "Ni2IrPd", "space_group": "Pmmm", "property": "electric field gradients and quadrupole couplings", "method": {"name": "r²SCAN", "program": "our DFT code", "known_error": "These runs use our DFT code's usual PAW data, as the ground state did."}, "notes": ["The gradients are for atoms at rest. Vzz is the tensor's principal value of largest size. A coupling is the size of eQVzz/h, for the isotope's tabulated quadrupole moment Q (Stone, IAEA, INDC(NDS)-0833, 2021).", "Spin–orbit coupling is left out, which can move the gradients at and beside Ir. In our tests it moved some heavy elements' by next to nothing, and Bi's in Bi₂Se₃ by over half.", "The gradients are those of the magnetic state, whose order, uneven filling of the orbitals or slight distortion can give a site a gradient or an asymmetry that the structure's symmetry forbids. Where it makes a site's atoms differ, the largest is given. An NQR line leaves out the hyperfine field of that order, which would split it.", "The remaining notes are on the crystal's structure and ground state.", "r²SCAN can give a metal moments that are too large, or that the real one lacks, and can choose the wrong order."], "caution": "Some of these results are doubtful; see the notes after them.", "structure": {"cell": {"a": 2.668, "b": 3.525, "c": 5.39}, "sites": [["Ni", "2q", 0, 0, 0.2373], ["Ir", "1f", 0.5, 0.5, 0], ["Pd", "1h", 0.5, 0.5, 0.5]], "relaxed_in": "r²SCAN", "starting_structure": "a calculated one from the Alexandria database"}, "values": {"sites": {"Ni": {"Vzz_1e21_V_per_m2": 1.7, "asymmetry": 0.33, "isotope": "61Ni", "quadrupole_coupling_size_MHz": 6.67, "highest_NQR_line_MHz": 3.39}, "Ir": {"Vzz_1e21_V_per_m2": 7.3, "asymmetry": 0.0, "Vzz_axis": "along b", "isotope": "191Ir", "quadrupole_coupling_size_MHz": 144, "highest_NQR_line_MHz": 72.0}, "Pd": {"Vzz_1e21_V_per_m2": 1.36, "asymmetry": 0.37, "isotope": "105Pd", "quadrupole_coupling_size_MHz": 21.7, "highest_NQR_line_MHz": 6.33}}}, "ground_state": {"method": "r²SCAN", "program": "our DFT code", "energy_above_hull_meV_per_atom": 72, "magnetic_order": "antiferromagnetic"}, "notes_on_the_results": {"notes": ["By Löwdin's projections in our DFT code, Ir's d orbitals hold 8.00 electrons, and dxy + dx²−y² − (dxz + dyz)/2 − dz² is −0.02, with z along the axis of Vzz. These counts move charge from anions to cations, so they compare only between sites with like neighbours, and to about 0.03 electron. A positive imbalance makes Vzz more positive, but uneven p orbitals, which aren't counted, often outweigh it.", "The gradient at Pd is what is left of large parts that cancel. In our repeats of gradients over 0.3 × 10²¹ V/m² that passed our other checks, our DFT code's and VASP's sizes differed by over a quarter at 3 of 36 sites of Pd.", "The gradient at Ir is less sure than the known error says.", "The gradient at Ni is less sure than the known error says. In our repeats of gradients over 0.3 × 10²¹ V/m² that passed our other checks, our DFT code's and VASP's sizes differed by over a quarter at 17 of 48 sites of Ni, against 4% of the sites of most other elements.", "At Ni and Pd, a coarser mesh of k-points may change the gradient by up to a quarter, or by 0.04 × 10²¹ V/m² where it is small."]}, "run_times": {"this_property": ["Our DFT code, r²SCAN single point with electric field gradients (8 atoms, 4,050 k-points, spin-polarised): 59 s on 16 vCPUs (Intel Xeon).", "Our DFT code, r²SCAN single point with electric field gradients on a coarser k-mesh as a check (8 atoms, 1,728 k-points, spin-polarised): 33 s on 16 vCPUs (Intel Xeon).", "Our DFT code, r²SCAN single point (8 atoms, 2,160 k-points, spin-polarised): 1.8 min on 16 vCPUs (Intel Xeon).", "Together these used 53 vCPU-minutes."]}}